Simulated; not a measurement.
{"formula": "Pd2AuGa", "space_group": "Fmmm", "property": "optical response and colour of a metal", "method": {"name": "r²SCAN", "program": "dft", "known_error": "In our tests on 21 metals, its reflectance near 633 nm missed the measured one by 4 percentage points in the median, but by 19 to 28 in copper, TiN and AuAl₂, and in an earlier test by 38 in VN."}, "notes": ["The spectrum is that of independent particles, without local fields or spin–orbit coupling. The free electrons' damping isn't calculated, but taken as 0.1 eV. The transitions between bands are smeared by 0.1 eV, and their lifetimes, which would smooth peaks and dips, are left out.", "A reflectance is a flat surface's at normal incidence, and the colour is that of its mirror reflection in daylight. They and ε are means over polarisations. The film is free-standing and has that mean ε, and the sunlight is AM1.5G. The sphere is far smaller than the wavelength, and a value for a range is a mean over photon energy.", "r²SCAN puts the filled d bands of Au too high, so any transitions from them begin too low, in a true metal by some tenths of an eV.", "The lowest plasmon is taken as the first energy at which ε₁ rises through zero with an ε₂ under 2, or under 5 if that zero is sharp."], "values": {"unscreened_plasma_energy_of_free_electrons_eV": 2.99, "least_unscreened_plasma_energy_over_polarisations_eV": 2.49, "polarisation_of_plasmon_and_onset": "along a", "lowest_plasmon_eV": null, "interband_onset_eV": null, "reflectance_percent": {"450 nm": 57, "550 nm": 61, "633 nm": 63, "650 nm": 63}, "permittivity_at_633_nm": {"ε1": -6.2, "ε2": 26}, "interband_ε2": {"0.5 eV": 54, "0.75 eV": 56, "1 eV": 57, "1.25 eV": 52, "1.5 eV": 35, "2 eV": 25, "3 eV": 12, "5 eV": 6.3}, "plasmonic_quality_−ε1/ε2_at_633_nm": 0.24, "colour_CIELAB": {"L*": 83, "a*": 0, "b*": 4, "C*": 4}, "sunlight_absorbed_by_an_opaque_piece_percent": 37, "daylight_through_a_10_nm_film_percent": 20, "width_of_hyperbolic_range_eV": 0.0, "absorption_of_a_small_sphere_in_water_um2_per_um3": {"400 to 700 nm": 16, "700 to 1350 nm": 3.5}, "mean_interband_ε2_from_800_to_2500_nm": 52}, "structure": {"cell": {"a": 7.553, "b": 7.97, "c": 8.162}, "sites": [["Pd", "8f", 0.25, 0.25, 0.25], ["Pd", "8g", 0.2071, 0, 0], ["Au", "8h", 0, 0.2881, 0], ["Ga", "8i", 0, 0, 0.2483]], "relaxed_in": "r²SCAN", "starting_structure": "a calculated one from the Alexandria database"}, "ground_state": {"method": "r²SCAN", "program": "dft", "energy_above_hull_meV_per_atom": 38, "magnetic_order": "none"}, "notes_on_the_results": {"notes": ["The free electrons' plasma energy is 2.99 eV (3.2 along a, 3.2 along b and 2.5 along c). The plasmon is given for light polarised along a, where the crystal conducts best. That polarisation's ε₁ first rises through zero at 0.36 eV, but with an ε₂ of 86 that is too damped to count as a plasmon. That polarisation has no plasmon up to 24 eV.", "For light polarised along a, the ε₂ of the transitions between bands is already over 1 at 0.3 eV, the lowest energy that is looked at, so no onset is given.", "At 633 nm, depending on the polarisation, it reflects 67% along a, 60% along b and 62% along c, a contrast of 7 points.", "The absorption of a small sphere of it in water has no strong, clear peak between 0.5 and 5 eV, but rises to 73 μm² per μm³ by 5 eV. The sphere's plasmon needs ε₁ near −3.5 and a small ε₂.", "From 5.32 eV to 5.91 eV, ε₁ is negative for one polarisation and positive for another, and that is the widest of several such stretches. But to count as hyperbolic it has to be larger in size than ε₂ in both, and no such range is 0.05 eV wide. Within that stretch it comes nearest at 5.48 eV, where ε is −0.42 + 5.4i along a, 0.24 + 6.6i along b and −0.34 + 5.9i along c."]}, "run_times": {"this_property": ["r²SCAN single point with independent-particle optics (8 atoms, 8×8×8 k-mesh, 127 bands, k·p interpolation between the k-points): 3.5 min on 4 vCPUs (Intel Xeon)."]}}